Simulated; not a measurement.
{"formula": "Ni3Ge", "space_group": "Pm-3m", "property": "thermal expansion", "method": {"name": "the quasi-harmonic approximation to first order (Grüneisen's relation), by finite displacements in r²SCAN", "program": "The DFT code for the forces and stresses, with our own scripts for the phonons and their sums", "known_error": "In our test of r²SCAN on 24 metals, mostly elements, the mean coefficient near 300 K was typically 10% from the measured one, and nine in ten were within 27%."}, "notes": ["The phonons are frozen waves at 3 special wavevectors, in supercells of up to 16 atoms, with the crystal pulled and pushed by up to 0.8%.", "The modes and the stiffness are kept as at 0 K, so above 300 K a real crystal's coefficient usually rises further than these do.", "The full quasi-harmonic approximation, which lets the crystal soften as it swells, is no surer than the first order. Here the full approximation takes each frequency as a straight line in the strain. In our test on seven cubic crystals, a fifth to a third of its rise over the first-order value came from that simplification.", "In our test, a finer set of wavevectors typically moved the Grüneisen parameter of a group of modes by under 0.1, but by up to 0.4, and its mean frequency by up to 6%.", "The listed modes are at the volume of 0 K, and their Grüneisen parameters are for pressure from all sides. A single mode's is less sure than a group's, above all at a low frequency.", "Left out are defects, melting and other changes of phase, and any anharmonicity beyond the modes' shift with strain.", "In our test the first-order coefficient in plain r²SCAN was 15% too low for Ti, and 11% for Cu.", "A mean coefficient is over the directions, and at one temperature unless a range is named. The bulk moduli are Reuss's bound. Those at 0 and 300 K are the static lattice's at those temperatures' volumes, so they have only the softening that comes from swelling. The modes are grouped by frequency, and their Grüneisen parameters are weighted by heat capacity. Those, the thermal pressures and any compliances are at the volume of 0 K with zero-point motion, and the mean coefficient is the thermal pressure over three times the modulus there.", "Wavevectors q are in the reciprocal axes of the conventional cell."], "caution": "The crystal's structure or ground state is in some doubt; see the notes after the results.", "values": {"mean_linear_expansion_at_300_K_1e-6_per_K": 12.3, "mean_linear_expansion_by_temperature_1e-6_per_K": {"100 K": 7.3, "200 K": 11.2, "300 K": 12.3, "400 K": 12.7, "500 K": 12.9, "700 K": 13.2, "1000 K": 13.4, "1300 K": 13.5}, "mean_linear_expansion_from_300_to_1000_K_1e-6_per_K": 13.0, "fully_quasi_harmonic_expansion_at_300_K_1e-6_per_K": 13.2, "electrons_part_of_expansion_1e-6_per_K": 0.1, "mean_gruneisen_parameter_at_300_K": 2.19, "mean_frequency_by_third_of_the_modes_cm-1": {"lowest": 128, "middle": 187, "highest": 262}, "gruneisen_parameter_by_third_of_the_modes": {"lowest": 2.2, "middle": 2.2, "highest": 2.2}, "part_of_mean_expansion_by_third_of_the_modes_1e-6_per_K": {"lowest": 4.2, "middle": 4.1, "highest": 3.9}, "thermal_pressure_at_300_K_MPa_per_K": 7.7, "zero_point_swelling_percent_of_volume": 0.54, "volume_at_300_K_Å3_per_atom": 11.16, "density_at_300_K_g_per_cm3": 9.25, "static_bulk_modulus_GPa": 214, "bulk_modulus_at_0_K_GPa": 210, "bulk_modulus_at_300_K_GPa": 203, "heat_capacity_at_constant_pressure_at_300_K_J_per_K_mol_atoms": 24.0, "specific_heat_at_300_K_J_per_g_K": 0.387, "electrons_part_of_heat_capacity_J_per_K_mol_atoms": 0.3, "calculated_wavevectors": [{"at": "q = (1/4, 0, 0)", "percent_of_zone": 25.0, "modes_as_cm-1_and_gruneisen_parameter": [[78, 2.1], [78, 2.1], [128, 2.0], [171, 2.34], [171, 2.34], [192, 2.34], [199, 2.47], [199, 2.47], [200, 2.0], [276, 2.19], [283, 2.18], [283, 2.18]]}, {"at": "q = (1/2, 1/4, 0)", "percent_of_zone": 50.0, "modes_as_cm-1_and_gruneisen_parameter": [[123, 2.2], [138, 1.9], [147, 2.3], [155, 2.2], [160, 2.4], [194, 1.72], [208, 2.55], [222, 2.45], [231, 2.26], [250, 2.31], [253, 2.08], [273, 2.1]]}, {"at": "q = (1/2, 1/2, 1/4)", "percent_of_zone": 25.0, "modes_as_cm-1_and_gruneisen_parameter": [[96, 3.0], [126, 2.5], [126, 2.5], [148, 1.9], [148, 1.9], [153, 2.0], [165, 1.5], [196, 1.75], [269, 2.41], [269, 2.41], [277, 2.33], [295, 2.21]]}]}, "structure": {"cell": {"a": 3.533}, "sites": [["Ni", "3c", 0, 0.5, 0.5], ["Ge", "1a", 0, 0, 0]], "relaxed_in": "r²SCAN", "starting_structure": "a calculated one from the Materials Project"}, "ground_state": {"method": "r²SCAN", "program": "dft", "energy_above_hull_meV_per_atom": 0, "magnetic_order": "none"}, "notes_on_the_results": {"notes": ["The wavevectors were chosen by the learned potentials PET-OMAD and PET-MAD, which give 11.9 and 13.4 × 10⁻⁶/K for the mean coefficient at 300 K, on structures that the potentials relaxed and DFT didn't. In our tests such a set typically missed a denser one's mean coefficient by 1%, and one time in ten by 4%.", "No mode at these wavevectors has a negative Grüneisen parameter.", "In DFT the crystal has no imaginary mode at the wavevectors that were calculated for these numbers, near the volume that zero-point motion gives it. The electrons are smeared by 0.25 eV, which can hide an instability that comes from states near the Fermi level. The crystal is stable throughout the zone in the learned potentials PET-OMAD, PET-MAD and PET-OMat, on structures that the potentials relaxed and DFT didn't.", "A separate calculation of its harmonic spectrum, by frozen waves, found no imaginary mode at its own wavevectors.", "The remaining notes are on the crystal's structure and ground state.", "Learned potentials relaxed some other structures of this formula and put them higher, and DFT didn't calculate them, so one may still be lower."]}, "run_times": {"this_property": ["The learned potential PET-OMAD, relaxation, and quasi-harmonic phonons in supercells (4-atom unit cell): 35 s on 4 vCPUs (AMD EPYC).", "The learned potential PET-MAD, relaxation, and quasi-harmonic phonons in supercells (4-atom unit cell): 59 s on 4 vCPUs (AMD EPYC).", "The learned potential PET-OMat, relaxation, and quasi-harmonic phonons in supercells (4-atom unit cell): 33 s on 4 vCPUs (AMD EPYC).", "r²SCAN single point, 6 runs (4 atoms, 3,456 k-points, spin-polarised): 16 to 31 s each on 4 vCPUs (AMD EPYC), summing to 2.5 min.", "r²SCAN single point, 10 runs (16 atoms, spin-polarised): from 49 s (160 k-points) to 85 s (168 k-points) on 16 vCPUs (AMD EPYC), summing to 11 min.", "Together these used 3.3 vCPU-hours."]}}